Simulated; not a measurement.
{"formula": "K2Cu2PdCl6", "space_group": "C2/m", "property": "electric field gradients and quadrupole couplings", "method": {"name": "r²SCAN+rVV10", "program": "dft", "known_error": "In our tests on 74 crystals, 83 quadrupole couplings of various elements lay typically 10% from the measured ones, and within 25% four times in five, though small ones can be far off."}, "notes": ["The gradients are for atoms at rest. Vzz is the tensor's principal value of largest size. A coupling is the size of eQVzz/h, for the isotope's tabulated quadrupole moment Q (Stone, IAEA, INDC(NDS)-0833, 2021). A site's number counts its element's sites in the structure's order.", "The remaining notes are on the crystal's structure and ground state.", "r²SCAN binds monovalent Cu in halides too weakly against divalent Cu and the metal, by 0.3 to 0.5 eV for each Cu atom in our tests against measurement. So it makes the real CuCl, CuBr and CuI unstable, and halides with less Cu too stable.", "r²SCAN+rVV10 puts Cu's and Ag's filled d levels too high, so such a compound's gap is typically 1 to 2 eV too narrow, and can close."], "values": {"sites": {"K": {"Vzz_1e21_V_per_m2": -1.45, "asymmetry": 0.54, "isotope": "39K", "quadrupole_coupling_size_MHz": 2.12, "highest_NQR_line_MHz": 1.11}, "Cu": {"Vzz_1e21_V_per_m2": 10.4, "asymmetry": 0.24, "Vzz_axis": "at 80° to its shortest bond (to Cl)", "isotope": "63Cu", "quadrupole_coupling_size_MHz": 55.3, "highest_NQR_line_MHz": 27.9}, "Pd": {"Vzz_1e21_V_per_m2": null}, "Cl1": {"Vzz_1e21_V_per_m2": 8.05, "asymmetry": 0.05, "isotope": "35Cl", "quadrupole_coupling_size_MHz": 15.9, "highest_NQR_line_MHz": 7.96}, "Cl2": {"Vzz_1e21_V_per_m2": 15.1, "asymmetry": 0.68, "isotope": "35Cl", "quadrupole_coupling_size_MHz": 29.9, "highest_NQR_line_MHz": 16.0}}}, "structure": {"cell": {"a": 13.45, "b": 6.787, "c": 5.772, "beta": 100.42}, "sites": [["K", "4i", 0.2113, 0, 0.7031], ["Cu", "4i", 0.4736, 0, 0.2649], ["Pd", "2a", 0, 0, 0], ["Cl", "4i", 0.3086, 0, 0.2306], ["Cl", "8j", 0.0746, 0.2385, 0.2634]], "relaxed_in": "r²SCAN+rVV10", "starting_structure": "a calculated one from the Alexandria database"}, "ground_state": {"method": "r²SCAN+rVV10", "program": "dft", "energy_above_hull_meV_per_atom": 33, "magnetic_order": "none"}, "notes_on_the_results": {"notes": ["In 10²¹ V/m², Vzz comes out as −12.2 (asymmetry 0.03) at Pd. That isn't given as a value, since it's what is left of large parts that cancel, on which our codes have disagreed.", "By Löwdin's projections, Cu's d orbitals hold 9.79 electrons, and dxy + dx²−y² − (dxz + dyz)/2 − dz² is −0.01, with z along the axis of Vzz. These counts move charge from anions to cations, so they compare only between sites with like neighbours, and to about 0.03 electron. A positive imbalance makes Vzz more positive, but uneven p orbitals, which aren't counted, often outweigh it."]}, "run_times": {"this_property": ["r²SCAN+rVV10 single point with electric field gradients (11 atoms, 189 k-points): 11 s on 16 vCPUs (Intel Xeon).", "r²SCAN+rVV10 single point (11 atoms, 189 k-points): 17 s on 16 vCPUs (Intel Xeon).", "Together these used 7.5 vCPU-minutes."]}}